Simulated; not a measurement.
{"title": "HF breaking its H–F bond, on bare Cu(110)", "sort": "an etchant's dissociation", "process": "chemical etching, by neutral molecules or atoms in a vacuum, with no ions, light or solvent", "equation": "the surface + HF(g) → F (on 2 Cu) + H (on 3 Cu)", "notation": "A star marks an atom that is bound to the rest of the solid, a dot a dangling bond, and (g) one molecule or atom in the gas.", "surface": "bare Cu(110).", "molecules": ["HF, hydrogen fluoride"], "series": [{"series": "A molecule breaks one of its bonds on a bare surface (the surface: bare Cu(110))", "what_changes": "the etchant", "here": "HF"}, {"series": "A molecule breaks one of its bonds on a bare surface (the etchant: HF)", "what_changes": "the surface and its site", "here": "bare Cu(110)"}], "method": {"slab": "The slab was cut from the bulk crystal, with 6 atomic layers. The lowest 2 are held at the bulk's places. For this record DFT relaxed all but the 24 held atoms of the slab's 72 (Cu₇₂), in a periodic cell of 10.07 by 10.68 Å at 90° (1.08 nm²) that is 22.5 Å high.", "dft": "Plane-wave PAW DFT, with a cutoff of 570 eV (around which the plane waves fade out), a 4×4 mesh of k-points shifted from Γ by 0.5 and 0.5 of a step, Gaussian smearing of 0.2 eV and a dipole correction. Each gas is one molecule in a box, at the same cutoff. Structures were converged on r²SCAN+rVV10's own forces, to 0.03 eV/Å unless a doubt says otherwise, by our optimiser, in which a learned potential only chooses the next point. Each energy is then a single point with a search for lower electronic states, magnetic ones included. The values in rev-vdW-DF2 and RPBE are such single points on r²SCAN+rVV10's structures, and not those methods' own minima or saddles. RPBE has no dispersion term, so can put a state that dispersion binds, as it does a large adsorbed molecule, far too high.", "search": "Paths were searched with the potential PET-MAD (PET-MAD-S 1.6, learned from r²SCAN without spin), with D3(BJ) added. From 6 choices of reacting atoms it relaxed 103 poses with the bonds half made, tried to climb from 9 of them to saddles, and drove the bonds from 10 other starts, and found 19 paths, repeats included. 2 of the lowest paths were then tried in DFT. The record gives one that runs downhill from the gas if there is one, and otherwise the lowest, preferring those without side reactions. Each saddle has a negative curvature in DFT, and was followed down on both sides. A lower path, or another reaction altogether, may exist. Any barrier between the gas and the path's start wasn't searched for in DFT. Beside those counts, a second search from 29 new starts, with another learned potential, offered DFT one further path. The path that is given came from it. The lowest product was sought from poses of the whole gas, and then by 395 relaxations in another learned potential, with the fragments set down at random sites or as in like cases' products. DFT relaxed 4 of the forms that those searches gave. The times that are listed leave out those searches' runs on the potentials.", "zero_point_terms": "They are harmonic, from the vibrations of 4 atoms at and around the reacting bonds, with all the others held.", "warnings": "The optimiser's points go through the program's interface for dynamics, which can warn of a trajectory's energy whenever the search jumps to an unrelated structure. A real change of electronic state at a given structure shows against its single point, and is then listed as a doubt."}, "known_errors": ["This sort of step hasn't been checked against measurements. Where 17 saddles from the same search were set against experiments, mostly for small molecules on silicon and metals, r²SCAN+rVV10's energy from the gas was off by 0.38 eV on average (70% of their mean size), and too low in 16. In a related check of 14 measured bonds of H, O, Cl and I atoms to metals, r²SCAN+rVV10 overbound by a mean 12% (28% in the four with a halogen), where RPBE erred by 5%.", "In a random 44 steps with a whole barrier, a harder search from another seed moved that by a mean 0.04 eV (3%), and lowered no highest saddle by over 0.05 eV, but in two it found only a barrier 0.3 or 0.5 eV (5 or 48%) higher. Of eight with a partial or stray path, it lowered one by 1.05 eV (75% of those barriers' mean). Of 11 with no barrier, it gave a saddle in one. ", "Energies are electronic ones, extrapolated to no smearing, with no zero-point, thermal or entropy terms and no spin–orbit coupling. They hold for this slab and coverage, and the slab's size wasn't varied for this case."], "reacting_bonds": {"mechanism_searched": "One H–F bond parts. The halves were drawn towards open atoms of the surface, but are free to end anywhere, or to part further.", "site_and_mechanism": "with F drawn to Cu and H to Cu", "bonds_to_break": ["F73–H74"], "pairs_that_the_search_drew_together": ["Cu61–F73", "Cu62–H74"]}, "outcome": "One saddle was found on the path.", "values": [{"quantity": "barrier", "definition": "The energy of the saddle less that of the path's start.", "eV": {"r²SCAN+rVV10": 0.38, "rev-vdW-DF2": 0.43, "RPBE": 0.59}, "agreement": "The slab's 2 methods with dispersion span 0.05 eV, or 13% of r²SCAN+rVV10's value.", "zero_point_term_to_add_eV": {"r²SCAN+rVV10": -0.16}}, {"quantity": "saddle's energy from the gas", "definition": "The energy of the saddle less that of the reactants apart. It's negative where the saddle lies below the gas's level.", "eV": {"r²SCAN+rVV10": 0.03, "rev-vdW-DF2": 0.21, "RPBE": 0.6}, "agreement": "The slab's 2 methods with dispersion agree on the sign, and span 0.18 eV.", "zero_point_term_to_add_eV": {"r²SCAN+rVV10": -0.14}}, {"quantity": "reverse barrier", "definition": "The energy of the saddle less that of the path's end.", "eV": {"r²SCAN+rVV10": 1.05, "rev-vdW-DF2": 0.83, "RPBE": 0.83}, "agreement": "The slab's 2 methods with dispersion span 0.22 eV, or 21% of r²SCAN+rVV10's value.", "zero_point_term_to_add_eV": {"r²SCAN+rVV10": -0.1}}, {"quantity": "adsorption energy", "definition": "The energy of the path's start less that of the reactants apart. It's negative where the gas binds, before it reacts. Only places near the reacting sites were searched.", "eV": {"r²SCAN+rVV10": -0.35, "rev-vdW-DF2": -0.22, "RPBE": 0.01}, "agreement": "The slab's 2 methods with dispersion agree on the sign, and span 0.13 eV, or 37% of r²SCAN+rVV10's value.", "zero_point_term_to_add_eV": {"r²SCAN+rVV10": 0.02}}, {"quantity": "reaction energy", "definition": "The energy of the path's end less that of the reactants apart. It's negative where the step releases energy. The product is the minimum in which this path ends, and may not be the lowest.", "eV": {"r²SCAN+rVV10": -1.02, "rev-vdW-DF2": -0.61, "RPBE": -0.23}, "agreement": "The slab's 2 methods with dispersion agree on the sign, and span 0.41 eV, or 40% of r²SCAN+rVV10's value. RPBE, without dispersion, has the same sign as r²SCAN+rVV10.", "zero_point_term_to_add_eV": {"r²SCAN+rVV10": -0.04}}], "rate_constants": {"about": "log₁₀ of rates in s⁻¹ over one saddle at one site, by harmonic transition-state theory. Each takes its method's energies, and r²SCAN+rVV10's quantum vibrations of the atoms that the zero-point terms cover, with those under 50 cm⁻¹ raised to that. The spread is that of the methods with dispersion. It isn't the whole error, since tunnelling, other paths, anharmonic motion and the other atoms' entropy are left out. None is given where a barrier is too low for the theory, or from a molecule that the method binds by under 3kT. They haven't been checked against measurements, and aren't rates of growth or etching.", "tables": [{"of": "From the gas over the saddle. It's for a free site and an ideal gas at 1 Torr, and holds while adsorbed molecules mostly desorb again. None is given where they would mostly fill the site.", "rates": [{"celsius": 25, "log10_per_second": {"r²SCAN+rVV10": 5.1, "rev-vdW-DF2": 1.9, "RPBE": -4.6}, "spread_in_decades": 3.2}, {"celsius": 250, "log10_per_second": {"r²SCAN+rVV10": 4.3, "rev-vdW-DF2": 2.5, "RPBE": -1.2}, "spread_in_decades": 1.8}, {"celsius": 600, "log10_per_second": {"r²SCAN+rVV10": 4.1, "rev-vdW-DF2": 3.0, "RPBE": 0.8}, "spread_in_decades": 1.1}]}, {"of": "From the path's start over the saddle. The molecule can desorb instead, so this doesn't rank gases by how readily they react.", "rates": [{"celsius": 25, "log10_per_second": {"r²SCAN+rVV10": 8.3, "rev-vdW-DF2": 7.4, "RPBE": null}, "spread_in_decades": 0.9}, {"celsius": 250, "log10_per_second": {"r²SCAN+rVV10": 9.9, "rev-vdW-DF2": 9.3, "RPBE": null}, "spread_in_decades": 0.6}, {"celsius": 600, "log10_per_second": {"r²SCAN+rVV10": 10.8, "rev-vdW-DF2": null, "RPBE": null}}]}, {"of": "Backwards from the path's end over the saddle.", "rates": [{"celsius": 25, "log10_per_second": {"r²SCAN+rVV10": -3.2, "rev-vdW-DF2": 0.5, "RPBE": 0.4}, "spread_in_decades": 3.7}, {"celsius": 250, "log10_per_second": {"r²SCAN+rVV10": 4.0, "rev-vdW-DF2": 6.1, "RPBE": 6.0}, "spread_in_decades": 2.1}, {"celsius": 600, "log10_per_second": {"r²SCAN+rVV10": 7.9, "rev-vdW-DF2": 9.1, "RPBE": 9.1}, "spread_in_decades": 1.2}]}]}, "notes": ["A separate search over sites and conformers found no product of this equation alone that lies more than 0.05 eV below this path's."], "states": {"about": "All of these are r²SCAN+rVV10's, unless a key names another method. An atom's number is its place in the cell, and a bonded neighbour is any atom within about 1.3 times the sum of the covalent radii, which at a saddle can be a mere contact. Energies count from the surface before the step, with any arriving gas far away. An imaginary wavenumber is from DFT's curvature along a direction that the optimiser's model gave, so its size is a lower limit. Stiff vibrations are the harmonic ones above 1300 cm⁻¹, of the atoms around the reacting bonds alone. Where a molecule has no bound empty level, its LUMO is a state of its box. A d band's centre is taken from 10 eV below the Fermi level to 5 eV above. The dipole is the whole cell's, and is positive where its positive end is on top.", "in_order": [{"state": "the surface before the step", "is": "a minimum", "bonded_neighbours_Å": {"Cu61": "Cu41 2.45, Cu49 2.46, Cu50 2.46, Cu52 2.46, Cu53 2.46, Cu70 2.52, Cu64 2.52", "Cu62": "Cu42 2.45, Cu53 2.46, Cu51 2.46, Cu50 2.46, Cu54 2.46, Cu65 2.52, Cu71 2.52"}, "bader_charges_e": {"Cu61": -0.01, "Cu62": 0.0}, "work_function_eV": 4.54, "d_band_centres_from_the_fermi_level_eV": {"Cu61": -2.46, "Cu62": -2.46}, "dipole_e_Å": -0.02}, {"state": "the arriving gas", "is": "a molecule of HF", "lengths_Å": {"F73–H74": 0.92}, "stiff_vibrations_per_cm": [4095], "bonded_neighbours_Å": {"F73": "H74 0.92", "H74": "F73 0.92"}, "bader_charges_e": {"F73": -0.72, "H74": 0.72}, "homo_lumo_gap_eV": {"r²SCAN+rVV10": 9.73}}, {"state": "the path's start", "is": "a minimum", "energy_eV": -0.35, "lengths_Å": {"F73–H74": 0.95, "Cu61–F73": 2.63, "Cu62–H74": 2.67}, "stiff_vibrations_per_cm": [3450], "bonded_neighbours_Å": {"Cu61": "Cu52 2.45, Cu41 2.45, Cu49 2.46, Cu53 2.47, Cu50 2.48, Cu64 2.51, Cu70 2.54", "Cu62": "Cu42 2.46, Cu50 2.46, Cu51 2.46, Cu53 2.46, Cu54 2.46, Cu71 2.50, Cu65 2.52", "F73": "H74 0.95", "H74": "F73 0.95"}, "bader_charges_e": {"Cu61": 0.08, "Cu62": -0.04, "F73": -0.77, "H74": 0.67, "sum over the atoms from the gas": -0.09}, "work_function_eV": 4.72, "dipole_e_Å": -0.13}, {"state": "the saddle", "is": "a saddle", "energy_eV": 0.03, "lengths_Å": {"F73–H74": 1.28, "Cu61–F73": 2.16, "Cu62–H74": 2.01}, "imaginary_wavenumber_per_cm": 1230, "bonded_neighbours_Å": {"Cu61": "F73 2.16, Cu52 2.44, Cu41 2.49, Cu49 2.49, Cu53 2.49, Cu64 2.50, Cu50 2.55, Cu70 2.58", "Cu62": "Cu50 2.45, Cu71 2.45, Cu53 2.47, Cu42 2.48, Cu51 2.48, Cu54 2.49, Cu65 2.54", "F73": "Cu61 2.16, Cu70 2.16", "H74": "none"}, "bader_charges_e": {"Cu61": 0.19, "Cu62": 0.03, "F73": -0.71, "H74": 0.21, "sum over the atoms from the gas": -0.5}, "work_function_eV": 4.72, "dipole_e_Å": -0.14, "other_bonds_since_the_reactants": "Cu70–F73 formed"}, {"state": "the path's end", "is": "a minimum", "energy_eV": -1.02, "lengths_Å": {"F73–H74": 2.88, "Cu61–F73": 1.93, "Cu62–H74": 1.68}, "bonded_neighbours_Å": {"Cu61": "F73 1.93, Cu52 2.46, Cu64 2.49, Cu41 2.51, Cu53 2.52, Cu49 2.53, Cu50 2.55, Cu70 2.61", "Cu62": "H74 1.68, Cu54 2.44, Cu50 2.47, Cu42 2.47, Cu51 2.49, Cu53 2.50, Cu65 2.51, Cu71 2.53", "F73": "Cu61 1.93, Cu70 1.93", "H74": "Cu71 1.68, Cu62 1.68, Cu50 1.85"}, "bader_charges_e": {"Cu61": 0.28, "Cu62": 0.12, "F73": -0.72, "H74": -0.29, "sum over the atoms from the gas": -1.01}, "work_function_eV": 4.88, "dipole_e_Å": -0.24, "other_bonds_since_the_reactants": "Cu50–H74, Cu70–F73 and Cu71–H74 formed"}]}, "structures": {"about": "Positions in Å of the reacting groups and the atoms that hold them, with the vacuum along +z. The minima and saddles are r²SCAN+rVV10's. The slab is periodic in its plane, so two bonded atoms may be printed a cell apart.", "the path's start": "Cu41 7.55 0.00 9.77; Cu42 7.55 3.56 9.76; Cu49 6.29 -1.78 11.07; Cu50 6.29 1.78 11.08; Cu51 6.29 5.35 11.08; Cu52 8.81 -1.78 11.08; Cu53 8.81 1.78 11.09; Cu54 8.81 5.34 11.08; Cu61 7.57 -0.02 12.22; Cu62 7.54 3.56 12.22; Cu64 10.08 0.00 12.21; Cu65 10.07 3.56 12.22; Cu70 5.02 -0.02 12.22; Cu71 5.04 3.56 12.22; F73 6.30 0.99 14.29; H74 6.30 1.74 13.71", "the saddle": "Cu41 7.55 0.00 9.78; Cu42 7.56 3.58 9.76; Cu49 6.29 -1.77 11.08; Cu50 6.29 1.79 11.01; Cu51 6.29 5.34 11.08; Cu52 8.80 -1.77 11.09; Cu53 8.82 1.78 11.06; Cu54 8.80 5.33 11.10; Cu61 7.58 -0.01 12.27; Cu62 7.52 3.52 12.24; Cu64 10.08 0.00 12.21; Cu65 10.06 3.55 12.21; Cu70 5.01 -0.01 12.27; Cu71 5.07 3.52 12.24; F73 6.29 1.03 13.66; H74 6.29 2.12 13.00", "the path's end": "Cu41 7.55 0.01 9.82; Cu42 7.56 3.56 9.76; Cu49 6.29 -1.80 11.03; Cu50 6.29 1.77 11.13; Cu51 6.29 5.36 11.04; Cu52 8.81 -1.78 11.07; Cu53 8.81 1.76 11.07; Cu54 8.81 5.33 11.08; Cu61 7.60 -0.06 12.32; Cu62 7.56 3.58 12.23; Cu64 10.09 -0.01 12.20; Cu65 10.07 3.56 12.20; Cu70 4.99 -0.06 12.32; Cu71 5.03 3.58 12.23; F73 6.29 -0.09 13.75; H74 6.29 2.62 12.77"}, "run_times": ["search for the step's paths with the learned potential PET-MAD and D3(BJ) (74 atoms): 895 s on 16 vCPUs (AMD EPYC).", "starts for a second search with the learned potential PET-MAD and D3(BJ) (74 atoms): 182 s on 8 vCPUs (Intel Xeon).", "searches for saddles and their ends with a learned potential, and not DFT (74 atoms): 32 s on one shared H100.", "single points on a second search's paths with the learned potential PET-MAD and D3(BJ) (74 atoms): 26 s on 4 vCPUs (AMD EPYC).", "r²SCAN+rVV10 relaxation, with the learned potential PET-MAD choosing the steps, 7 runs (72 to 74 atoms): 206 to 510 s each on 16 vCPUs (AMD EPYC 9755, Intel Xeon).", "r²SCAN+rVV10 single point, with a search for lower electronic states, 10 runs (72 to 74 atoms): 679 to 1,575 s each on 16 vCPUs (AMD EPYC, AMD EPYC 9755, Intel Xeon).", "r²SCAN+rVV10 relaxation of a molecule in the DFT code, with the learned potential PET-MAD choosing the steps (2 atoms): 11 s on 8 vCPUs (AMD EPYC).", "r²SCAN+rVV10 single point of a molecule in the DFT code, with a search for lower electronic states (2 atoms): 17 s on 8 vCPUs (AMD EPYC).", "r²SCAN+rVV10 search for saddles and their ends in the DFT code, with the learned potential PET-MAD choosing the steps (74 atoms): 2,053 s on 16 vCPUs (Intel Xeon 6975P-C).", "rev-vdW-DF2 single point of a molecule in the DFT code, with a search for lower electronic states (2 atoms): 9 s on 8 vCPUs (AMD EPYC).", "RPBE single point of a molecule in the DFT code, with a search for lower electronic states (2 atoms): 6 s on 8 vCPUs (AMD EPYC).", "rev-vdW-DF2 single point, with a search for lower electronic states (72 atoms): 394 s on 16 vCPUs (AMD EPYC).", "RPBE single point, with a search for lower electronic states (72 atoms): 418 s on 16 vCPUs (Intel Xeon).", "rev-vdW-DF2 single points on 3 structures in the DFT code, with a search for lower electronic states (74 atoms): 1,306 s on 16 vCPUs (AMD EPYC).", "RPBE single points on 3 structures in the DFT code, with a search for lower electronic states (74 atoms): 4,323 s on 16 vCPUs (Intel Xeon).", "r²SCAN+rVV10 force constants by finite differences in the DFT code, 4 runs (72 to 74 atoms): 596 to 2,831 s each on 16 vCPUs (AMD EPYC, Intel Xeon).", "r²SCAN+rVV10 force constants by finite differences in the DFT code (2 atoms): 25 s on 8 vCPUs (AMD EPYC)."]}